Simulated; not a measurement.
{"formula": "Y3Ga2", "space_group": "P4/mbm", "property": "optical response and colour of a metal", "method": {"name": "r²SCAN", "program": "dft", "known_error": "In our tests on 21 metals, its reflectance near 633 nm missed the measured one by 4 percentage points in the median, but by 19 to 28 in copper, TiN and AuAl₂, and in an earlier test by 38 in VN."}, "notes": ["The spectrum is that of independent particles, without local fields or spin–orbit coupling. The free electrons' damping isn't calculated, but taken as 0.1 eV. The transitions between bands are smeared by 0.1 eV, and their lifetimes, which would smooth peaks and dips, are left out.", "A reflectance is a flat surface's at normal incidence, and the colour is that of its mirror reflection in daylight. They and ε are means over polarisations. The film is free-standing and has that mean ε, and the sunlight is AM1.5G. The sphere is far smaller than the wavelength, and a value for a range is a mean over photon energy.", "The lowest plasmon is taken as the first energy at which ε₁ rises through zero with an ε₂ under 2, or under 5 if that zero is sharp. The strongest peak of energy loss can lie far higher. Over 8 eV ε₁ often grazes zero, so the plasmon can be many eV wide, and another zero could have counted. Its energy hasn't been tested against measurement."], "caution": "The crystal's structure or ground state is in some doubt; see the notes after the results.", "structure": {"cell": {"a": 7.697, "c": 4.287}, "sites": [["Y", "2a", 0, 0, 0], ["Y", "4h", 0.1752, 0.6752, 0.5], ["Ga", "4g", 0.3814, 0.8814, 0]], "relaxed_in": "r²SCAN", "starting_structure": "a calculated one from the Alexandria database"}, "values": {"unscreened_plasma_energy_of_free_electrons_eV": 2.2, "least_unscreened_plasma_energy_over_polarisations_eV": 1.95, "polarisation_of_plasmon_and_onset": "along c", "lowest_plasmon_eV": 13.32, "interband_onset_eV": null, "reflectance_percent": {"450 nm": 35, "550 nm": 50, "633 nm": 60, "650 nm": 61}, "permittivity_at_633_nm": {"ε1": -7.6, "ε2": 12}, "interband_ε2": {"0.5 eV": 49, "0.75 eV": 43, "1 eV": 40, "1.25 eV": 31, "1.5 eV": 29, "2 eV": 11, "3 eV": 7.0, "5 eV": 9.2}, "plasmonic_quality_−ε1/ε2_at_633_nm": 0.65, "colour_CIELAB": {"L*": 76, "a*": 5, "b*": 17, "C*": 18}, "sunlight_absorbed_by_an_opaque_piece_percent": 44, "daylight_through_a_10_nm_film_percent": 44, "width_of_hyperbolic_range_eV": 0.0, "absorption_of_a_small_sphere_in_water_um2_per_um3": {"400 to 700 nm": 26, "700 to 1350 nm": 5.3}, "mean_interband_ε2_from_800_to_2500_nm": 38}, "ground_state": {"method": "r²SCAN", "program": "dft", "energy_above_hull_meV_per_atom": 30, "magnetic_order": "none"}, "notes_on_the_results": {"notes": ["The free electrons' plasma energy is 2.20 eV (2.0 across c and 2.6 along c). The plasmon is given for light polarised along c, where the crystal conducts best. That polarisation's ε₁ first rises through zero at 0.39 eV, but with an ε₂ of 47 that is too damped to count as a plasmon. The lowest zero that is sharp, or has little loss, is the plasmon at 13.32 eV.", "Up to 8 eV, the mean ε₂ of the transitions between bands has a local peak of 9.3 at 4.9 eV. For light polarised along c, the ε₂ of the transitions between bands is already over 1 at 0.3 eV, the lowest energy that is looked at, so no onset is given. A clear window, in which it stays under 1 just above the plasmon, is looked for only where the plasmon lies under 5 eV.", "At 633 nm, by axis, ε is −11 + 12i across c and −0.14 + 11i along c. Depending on the polarisation, it reflects 69% across c and 43% along c, a contrast of 25 points by the unrounded values.", "The absorption of a small sphere of it in water has no strong, clear peak between 0.5 and 5 eV. The sphere's plasmon needs ε₁ near −3.5 and a small ε₂.", "From 4.63 eV to 5.30 eV, ε₁ is negative for one polarisation and positive for another, and that is the widest of several such stretches. But to count as hyperbolic it has to be larger in size than ε₂ in both, and no such range is 0.05 eV wide. Within that stretch it comes nearest at 4.91 eV, where ε is 2.8 + 9.9i across c and −2.3 + 8.2i along c.", "The remaining notes are on the crystal's structure and ground state.", "The crystal lies 30 meV per atom above another structure of this formula, one from the Materials Project in space group I4/mcm."]}, "run_times": {"this_property": ["r²SCAN single point with independent-particle optics (10 atoms, 224 k-points, 112-point k-mesh for the optics, 161 bands, k·p interpolation between the k-points): 2.1 min on 4 vCPUs (Intel Xeon)."]}}